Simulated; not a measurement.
{"subject": "Segregation of S in place of Si to the metastable form of the coincidence interface of C54 TiSi2(001) with N-terminated wurtzite AlN(000-1)", "series": ["Guests in place of Si at the metastable form of the coincidence interface of C54 TiSi2(001) with N-terminated wurtzite AlN(000-1), in which the guest changes", "S in place of Si at the interfaces of TiSi2 (C54), in which the other material or the faces that meet changes"], "method": "Plane-wave PAW r²SCAN, at a cutoff of 510 eV, with no spin–orbit coupling, zero-point energy or entropy. The periodic cell has 153 sites and one guest for every 0.79 nm² of the interface, 9.5 Å from its images. Its size is fixed, and its second interface, whose atoms are held, is 14.9 Å away across the TiSi2. The learned potential PET-MAD proposed forms at the interface from 76 starts. r²SCAN relaxed 7 of those forms, mostly the likeliest to be lowest. The perfect crystal, in a cell of 96 sites, was searched likewise. Throughout, the perfect crystal included, the guest replaces one Si atom. It may prefer another sort of site, which isn't compared here. A guest beside a vacancy wasn't tried, and a large one may lie lower there. Nor was it tried on the sites of the AlN or inside that, where it may lie lower. Relaxations ran to 0.015 eV/Å, looser than the program's default, on 6 k-points with a Gaussian smearing of 0.25 eV. Each energy is a single point on 31 k-points, at a smearing of 0.15 eV, with a search for lower electronic states, extrapolated to no smearing. In those the program solves a few k-points and interpolates to the rest, which isn't its default, and the search's trials take a coarser mesh. The other cells' meshes are about as dense. The other methods are such single points on r²SCAN's lowest structures, scaled to their own volume of TiSi2: PBEsol (480 eV, lengths × 0.996) and RPBE (480 eV, lengths × 1.0114). Neighbours are an element's atoms up to 1.25 times as far as its nearest. A segregation energy is a form's energy less that of the guest's lowest form in the perfect crystal, so a negative one means that the interface binds it. Whether the guest would dissolve or precipitate isn't tested.", "known_errors": "In our tests on 6 cases at interfaces, twice the area moved the lowest segregation energy by 0.04 eV on average (8% of the mean size, and at most 0.11 eV), and the change in the work of separation by 0.07 eV on average (8% of the mean size, and at most 0.18 eV). Harder searches on other potentials found a form over 0.05 eV lower, in the bulk or at the interface, in none of 20 random cases, and on the faces in 4 of 20. None of those tests had a compound wire or SiO2. ", "lab_check": "Too few measurements could be compared to pass or fail our segregation energies at interfaces. Against the only one, a loosely measured enthalpy at Al's interface with Al₂O₃, r²SCAN bound the guest too weakly, by 57% of the measured size.", "clean_interface": {"method": "r²SCAN", "surface_cells_of_wire_and_partner": [4, 9], "angle_between_their_shortest_lattice_vectors_deg": 0.1, "wire_strain_percent": 0, "partner_principal_strains_percent": [2.5, 1.9], "wire_thickness_A": 14.9, "partner_thickness_A": 10.2, "wire_atoms_in_a_full_layer": 12, "wire_atoms_added_at_the_interface": -3, "wires_outer_layers": [{"atoms": 9, "spacing_from_the_partners_first_layer_A": 1.87}], "pairs_across_the_interface": {"Si-Al": {"shortest_A": 2.66, "within_2.78_A": {"pairs_per_nm2": 3.8, "mean_A": 2.71}}, "Si-N": {"shortest_A": 1.8, "within_2.18_A": {"pairs_per_nm2": 7.6, "mean_A": 1.87}}, "Ti-Al": {"shortest_A": 2.87, "within_3.37_A": {"pairs_per_nm2": 10.2, "mean_A": 3.08}}, "Ti-N": {"shortest_A": 2.07, "within_2.77_A": {"pairs_per_nm2": 3.8, "mean_A": 2.09}}}, "work_of_separation_J_m2": 3.41, "parted_face": "The faces keep the interface's own arrangement or number of atoms, so they aren't both perfect.", "work_of_adhesion_against_a_perfect_face_J_m2": 3.21, "work_of_parting_one_layer_within_the_wire_J_m2": 2.77, "found_by": "learned potentials' searches over translations and the number of the wire's formula units, with the lowest forms relaxed in r²SCAN. The orientation and termination were chosen, and the interface was kept sharp."}, "doubts": ["Some of these results are doubtful; see the notes after them."], "in_the_perfect_crystal": [{"form": "in place of Si", "r²SCAN": {"site_without_the_guest": {"neighbours": "5 Si at a mean 2.66 Å and 5 Ti at a mean 2.67 Å", "Voronoi_volume_A3": 13.9}, "guest_to_neighbours_A": {"Ti": [2.47, 2.48, 2.66, 2.66, 2.74], "Si": [2.63, 2.64, 2.71, 2.92, 2.92, 3.22, 3.22, 3.24, 3.25]}, "guest_Voronoi_volume_A3": 14.2, "largest_move_of_the_host_A": 0.13, "guest_Bader_charge_e": -1.15}}], "at_the_interface": [{"form": "in place of Si, 1.3 Å from the plane", "such_places_per_nm2": 1.27, "r²SCAN": {"site_without_the_guest": {"neighbours": "1 N at a mean 1.90 Å and 3 Si at a mean 2.52 Å", "Voronoi_volume_A3": 15.6}, "guest_off_that_site_A": 1.29, "guest_to_neighbours_A": {"Si": [2.24], "Ti": [2.37, 2.41, 2.49], "Al": [2.8], "N": [2.94, 2.99, 3.21]}, "guest_Voronoi_volume_A3": 16.5, "largest_move_of_the_host_A": 0.97, "guest_Bader_charge_e": -1.31, "segregation_energy_eV": -0.61}}, {"form": "in place of Si, 3.2 Å from the plane", "such_places_per_nm2": 1.27, "r²SCAN": {"site_without_the_guest": {"neighbours": "6 Si at a mean 2.73 Å and 5 Ti at a mean 2.64 Å", "Voronoi_volume_A3": 13.7}, "guest_to_neighbours_A": {"Ti": [2.41, 2.48, 2.64, 2.65, 2.67], "Si": [2.53, 2.68, 2.82, 2.85, 2.97, 3.0]}, "guest_Voronoi_volume_A3": 13.8, "largest_move_of_the_host_A": 0.12, "guest_Bader_charge_e": -1.23, "segregation_energy_eV": -0.56}}, {"form": "in place of Si, 1.3 Å from the plane", "such_places_per_nm2": 1.27, "r²SCAN": {"site_without_the_guest": {"neighbours": "1 N at a mean 1.92 Å, 2 Si at a mean 2.55 Å and 4 Ti at a mean 2.83 Å", "Voronoi_volume_A3": 16.4}, "guest_off_that_site_A": 1.14, "guest_to_neighbours_A": {"Si": [2.27], "Ti": [2.43, 2.43, 2.46], "N": [2.95, 3.05, 3.21]}, "guest_Voronoi_volume_A3": 17.5, "largest_move_of_the_host_A": 0.57, "guest_Bader_charge_e": -1.28, "segregation_energy_eV": -0.54}}, {"form": "in place of Si, 3.1 Å from the plane", "such_places_per_nm2": 1.27, "r²SCAN": {"site_without_the_guest": {"neighbours": "6 Si at a mean 2.74 Å and 5 Ti at a mean 2.67 Å", "Voronoi_volume_A3": 14.2}, "guest_to_neighbours_A": {"Ti": [2.41, 2.42, 2.68, 2.7, 2.78], "Si": [2.55, 2.58, 2.89, 2.92, 2.93, 3.12]}, "guest_Voronoi_volume_A3": 14.4, "largest_move_of_the_host_A": 0.14, "guest_Bader_charge_e": -1.17, "segregation_energy_eV": -0.43}}, {"form": "in place of Si, 1.2 Å from the plane (the roomiest site)", "such_places_per_nm2": 1.27, "r²SCAN": {"site_without_the_guest": {"neighbours": "1 N at a mean 1.86 Å and 2 Si at a mean 2.64 Å", "Voronoi_volume_A3": 17.3}, "guest_off_that_site_A": 1.24, "guest_to_neighbours_A": {"Ti": [2.3, 2.5], "Si": [2.48, 2.79, 2.8], "Al": [2.69], "N": [2.83, 3.02, 3.19]}, "guest_Voronoi_volume_A3": 18.0, "largest_move_of_the_host_A": 0.49, "guest_Bader_charge_e": -1.13, "segregation_energy_eV": -0.34}}, {"form": "in place of Si, 3.1 Å from the plane (the tightest site)", "such_places_per_nm2": 1.27, "r²SCAN": {"site_without_the_guest": {"neighbours": "5 Si at a mean 2.71 Å and 6 Ti at a mean 2.63 Å", "Voronoi_volume_A3": 13.5}, "guest_to_neighbours_A": {"Ti": [2.44, 2.49, 2.49, 2.59, 2.64, 2.69], "Si": [2.7, 2.76, 2.79, 2.88, 3.02, 3.22, 3.25]}, "guest_Voronoi_volume_A3": 13.6, "largest_move_of_the_host_A": 0.15, "guest_Bader_charge_e": -1.26, "segregation_energy_eV": -0.31}}], "lowest_form": {"segregation_energy_eV": {"r²SCAN": -0.61, "PBEsol": -0.33, "RPBE": -0.62}, "agreement": "The methods agree on the sign. In r²SCAN, PBEsol and RPBE the interface binds the guest. They span 0.29 eV, or 47% of the largest."}, "cohesion": {"method": "The cell is parted between its two materials by 13 Å of vacuum, with a dipole correction, and relaxed. The change in the work of separation is the guest's energy on the faces less that in its lowest form at the interface (Rice and Wang's measure), so a positive one strengthens it and a negative one embrittles it. This is ideal brittle parting, with no plasticity, and it matters only as far as the guest gathers there. r²SCAN relaxed 7 forms on the faces, all but one from the potential. The two materials stay joined at the cell's second interface.", "lab_check": "This sort missed its lab check, of the sign of a guest's effect on adhesion. With the guest in the lowest form that counted on either face, r²SCAN (in some cases r²SCAN+rVV10) had the right sign in 12 of 13 cases where it lowers a measured adhesion, and in 6 of 11 where it raises one (3 of 11 before we found values on oxides' faces unsound, and stopped counting them). With the guest kept on the wire's face those were 9 of 13 and 9 of 11. Most of the measurements are loose, and a bare face can be far more reactive than a real one.", "doubts": ["Some of these results are doubtful; see the notes after them."], "with_the_guest_on_the_face_of_the_wire": {"form": "in place of Si, 0.4 Å beneath the outermost plane of the face of TiSi2, though open to the vacuum", "r²SCAN": {"site_without_the_guest": {"neighbours": "3 Si at a mean 2.70 Å and 3 Ti at a mean 2.74 Å"}, "guest_off_that_site_A": 1.0, "guest_to_neighbours_A": {"Ti": [2.36, 2.39, 2.54]}, "largest_move_of_the_host_A": 2.27, "guest_Bader_charge_e": -1.16, "change_in_work_function_eV": 0.2, "segregation_energy_eV": -2.34}, "change_in_work_of_separation_eV_per_guest": {"r²SCAN": -1.73, "PBEsol": -1.71, "RPBE": -1.67}, "on_another_form": "In PBEsol and RPBE the change is that of another of r²SCAN's forms there, which lies lower in those methods."}, "with_the_guest_on_the_face_of_the_other_material": {"form": "1.1 Å beyond the outermost plane of the face of AlN, with one Si site left empty on the other face", "r²SCAN": {"site_without_the_guest": {"neighbours": "2 Si at a mean 2.34 Å and 3 Ti at a mean 2.75 Å"}, "guest_to_neighbours_A": {"N": [1.7, 1.72, 1.72]}, "largest_move_of_the_host_A": 0.56, "guest_Bader_charge_e": 1.41, "change_in_work_function_eV": 0.2}}, "notes_on_the_results": {"doubts": ["In r²SCAN, PBEsol and RPBE, on the faces, the cell without the guest is magnetic, and the guest can change its moments.", "The clean TiSi2 parts more easily within itself, so this isn't where the joint would break, and its own atoms may also gain by staying on the other face.", "So its faces are metastable, and the value of a guest that disturbs them is unsure by up to about 0.4 eV."]}}, "structure": {"about": "The lowest form at the interface, relaxed in r²SCAN, in Å, from the guest outwards. The interface is normal to z.", "cell": [[9.515, 0.0, 0.0], [4.715, 8.265, 0.0], [0.858, 1.584, 25.104]], "atoms": "S 0.00 0.00 0.00; Si 0.08 -1.37 -1.77; Ti 0.05 1.57 -1.77; Ti -2.03 1.25 0.32; Ti 2.14 1.25 0.29; Al 0.24 0.23 2.78; N -1.40 1.20 2.29; N 0.27 -1.59 2.52; Si -2.48 0.05 -1.84; Si 2.47 0.09 -1.89; N 1.86 1.15 2.35; Si -2.96 -1.28 0.46; Si 3.37 -1.23 0.46; Si 0.90 3.58 0.30; Ti 2.44 -2.61 -1.65; Al -1.26 -2.49 2.83; Si -2.18 2.90 -1.67; Ti -2.41 -2.74 -1.64; N -2.90 -1.60 2.27; Ti -1.18 -0.66 -3.87; Al -2.90 0.23 2.89; Si 2.43 2.82 -1.77; Si 1.21 0.74 -3.90; Al 1.82 -2.50 2.79; Si 0.03 -3.88 -1.70; Al -1.31 3.02 2.74; N 3.44 -1.64 2.25; Al 3.38 0.21 2.89; N 0.29 3.91 2.10; Al 1.87 2.98 2.79; Si 1.21 -2.05 -3.90; Si -1.23 2.08 -3.90; N 0.27 0.31 4.72; Si 4.88 0.67 0.60; Ti 3.48 3.73 0.36; Si -4.68 -1.41 -1.64; Si -1.15 -3.39 -3.86; Si -3.56 0.76 -3.88; Ti 1.16 3.50 -3.87; Ti 4.83 1.61 -1.69; Ti 3.62 -0.67 -3.91; Al 0.29 -1.55 5.16; N -1.34 -2.49 4.74; Al -1.30 1.21 5.24; N -2.90 0.26 4.76; Si -3.57 -2.05 -3.85; N 4.99 1.11 2.38; Si 3.56 2.10 -3.86; N 1.91 -2.51 4.71; Al 1.84 1.19 5.27; N -1.31 3.06 4.65; N 3.47 3.93 2.34; Al -4.48 -2.54 2.77; N 3.43 0.24 4.76; N 1.84 3.03 4.70; Ti 1.20 -0.66 -6.00; Si -1.17 0.72 -6.00; Al -2.89 -1.58 5.28; Si -4.79 -3.94 -1.75; Si -1.22 -2.06 -5.99; Si 1.15 2.09 -6.00; Al 5.03 2.99 2.83; Al 3.46 -1.58 5.30; Al 0.27 3.96 5.25; N -4.48 -2.49 4.67; Si 1.24 -3.42 -5.97; Ti -3.57 -0.66 -6.01; Ti -1.20 3.46 -5.99; Si 3.60 0.73 -6.02; Si 3.55 -2.07 -6.01; N 0.31 -1.52 7.16; N -1.29 1.23 7.14; Al 5.02 1.18 5.27; Al 3.42 3.96 5.24; Si 6.33 3.92 0.27; N 5.04 3.02 4.71; N 1.87 1.22 7.20; Si -3.52 -3.40 -6.00; Al 0.28 0.31 7.74; Ti 3.56 3.46 -6.00; Si -5.90 -3.36 -3.88; Ti 5.94 3.50 -3.80; N -2.89 -1.54 7.17; N 6.58 3.91 2.13; Si -0.07 -0.05 -8.12; N 3.47 -1.53 7.21; Al -1.28 -2.44 7.69; Al -2.88 0.31 7.65; N 0.28 3.99 7.14; Al 1.88 -2.44 7.76; Al -1.30 3.07 7.66; Al 1.86 3.07 7.69; Al 3.46 0.31 7.77; Si 2.39 -1.38 -8.09; Ti 2.34 1.35 -8.12; Ti -0.01 -2.80 -8.10; Si -0.01 2.73 -8.13; Ti -2.41 1.33 -8.13; Si -2.36 -1.38 -8.15; Si 5.91 2.09 -5.99; N 5.02 1.22 7.15; N 3.44 3.98 7.13; Al -4.46 -2.45 7.75; Al 6.62 3.97 5.26; Si 4.69 -0.04 -8.16; Si 2.34 -4.23 -8.08; Si -2.42 -4.18 -8.12; Al 5.03 3.07 7.64; N 0.29 0.36 9.73; Si 4.75 2.69 -8.15; Ti -4.78 -2.79 -8.13; N -2.88 0.34 9.52; N -1.28 -2.42 9.61; N -1.29 3.10 9.51; N 1.89 -2.43 9.74; N 1.88 3.12 9.59; Si -0.03 -1.42 -10.23; N 3.48 0.37 9.72; Al -1.38 1.32 10.16; Ti -0.05 1.32 -10.27; Al 0.27 -1.50 10.27; Si 2.32 -0.08 -10.22; Al 1.88 1.32 10.25; N 6.62 4.00 7.15; Si -2.49 -0.07 -10.32; Al -2.86 -1.46 10.17; Ti 2.36 -2.82 -10.13; Si 2.37 2.72 -10.27; N -4.44 -2.41 9.64; Si -2.40 2.71 -10.27; Al 0.26 3.99 10.16; Ti -2.42 -2.81 -10.28; Al 3.50 -1.49 10.31; Si -0.05 -4.21 -10.22; N 5.03 3.12 9.50; Si -4.73 -1.41 -10.28; Al 3.48 4.01 10.12; Al 5.14 1.33 10.15; Ti 4.71 1.31 -10.38; Si -4.83 -4.20 -10.24; Si 1.10 0.42 -12.36; Si 1.17 -2.22 -12.22; Ti -1.22 -0.85 -12.39; Si -1.22 1.98 -12.47; Al 6.63 3.91 10.15; Ti 1.07 3.33 -12.33; Ti 3.45 -0.84 -12.34; Si -2.84 2.18 12.35; Si -1.11 -3.49 -12.36; Si 3.29 1.96 -12.47; Si -3.72 -2.29 -12.47; Ti 1.12 -4.90 -12.35; Si -6.12 -3.51 -12.33"}, "notes_on_the_results": {"doubts": ["The clean interface is only metastable. "]}, "run_times": ["relaxations with the learned potential PET-MAD, which propose the guest's sites, 3 runs (96 to 153 atoms): 54 to 382 s each on 16 vCPUs (AMD EPYC, Intel Xeon).", "r²SCAN relaxation, 13 runs (96 to 153 atoms): 71 to 1,823 s each on 8 vCPUs (AMD EPYC, Intel Xeon).", "r²SCAN single point, with a search for lower electronic states, in the DFT code, 2 runs (96 atoms): 318 to 828 s each on 8 vCPUs (AMD EPYC, Intel Xeon).", "PBEsol stresses of the perfect crystal, for its lattice, in the DFT code (6 atoms): 76 s on 16 vCPUs (AMD EPYC).", "PBEsol single point, with a search for lower electronic states, in the DFT code, 2 runs (96 atoms): 182 to 1,038 s each on 8 vCPUs (AMD EPYC, Intel Xeon).", "RPBE stresses of the perfect crystal, for its lattice, in the DFT code (6 atoms): 59 s on 16 vCPUs (AMD EPYC).", "RPBE single point, with a search for lower electronic states, in the DFT code, 2 runs (96 atoms): 148 to 357 s each on 8 vCPUs (AMD EPYC, Intel Xeon).", "r²SCAN single point, with a search for lower electronic states, in the DFT code, 7 runs (153 atoms): 468 to 6,125 s each on 16 vCPUs (AMD EPYC, Intel Xeon).", "PBEsol single point, with a search for lower electronic states, in the DFT code, 4 runs (153 atoms): 34 to 95 s each on one H100.", "PBEsol single point, with a search for lower electronic states, in the DFT code, 2 runs (153 atoms): 21 to 70 s each on one H200.", "RPBE single point, with a search for lower electronic states, in the DFT code, 4 runs (153 atoms): 33 to 62 s each on one H100.", "RPBE single point, with a search for lower electronic states, in the DFT code, 2 runs (153 atoms): 19 to 52 s each on one H200.", "r²SCAN relaxation (153 atoms): 28 s on one H200.", "r²SCAN relaxation, 14 runs (153 atoms): 28 to 90 s each on one H100.", "r²SCAN single point, with a search for lower electronic states, in the DFT code (153 atoms): 115 s on one H200.", "r²SCAN single point, with a search for lower electronic states, in the DFT code, 3 runs (153 atoms): 81 to 137 s each on one H100."]}